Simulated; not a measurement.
{"formula": "PtTe2", "space_group": "R-3m", "property": "band gap", "method": {"name": "HSE06, without phonons or spin–orbit coupling, but for the values that name the coupling", "program": "dft", "known_error": "In our tests HSE06 closed several narrow gaps, of up to 0.3 eV, and an optical one of 0.75 eV. A zero can also be false where the real crystal has a lower symmetry."}, "notes": ["The calculation keeps the crystal's symmetry, so it could miss a gap that needs orbitals or charges to order, or atoms to pair."], "structure": {"cell": {"a": 3.968, "c": 17.907}, "sites": [["Pt", "3a", 0, 0, 0], ["Te", "6c", 0, 0, 0.2549]], "relaxed_in": "r²SCAN+rVV10", "starting_structure": "a calculated one from the Alexandria database"}, "values": {"band_gap_eV": 0.0, "band_gap_with_spin_orbit_eV": 0.0}, "measured": ["Measured on PtTe2 (1T monolayer, P-3m1): band gap 0.51 eV (monolayer, film, scanning tunneling spectroscopy).", "Measured on PtTe2 (layered 1T, P-3m1): band gap 0.5 eV (monolayer, scanning tunneling spectroscopy)."], "ground_state": {"method": "r²SCAN+rVV10", "program": "dft", "energy_above_hull_meV_per_atom": 26, "band_gap_eV": 0.0, "band_gap_with_spin_orbit_eV": 0.0, "magnetic_order": "none"}, "notes_on_the_results": {"notes": ["When HSE06 is made self-consistent with spin–orbit coupling, there is still no gap.", "The remaining notes are on the crystal's structure and ground state.", "The crystal's relaxation began in space group C2/m with 3 atoms in the primitive cell, and ended within 0.03 Å of the higher symmetry of space group R-3m.", "The crystal lies 26 meV per atom above another structure of this formula, a measured one (COD 1537197) in space group P-3m1."]}, "run_times": {"this_property": ["HSE06 single point with band energies (3 atoms, 196 k-points, bands at 6 k-points): 60 s on 16 vCPUs (AMD EPYC).", "HSE06 single point (3 atoms, 196 k-points): 29 s on 16 vCPUs (AMD EPYC).", "r²SCAN+SOC single point with band energies (3 atoms, 363 k-points, with a search for the band edges over many further k-points): 11 s on 16 vCPUs (AMD EPYC).", "HSE06+SOC single point with band energies (3 atoms, 196 k-points, bands at 3 k-points): 3.2 min on 16 vCPUs (AMD EPYC).", "r²SCAN single point, 2 runs (3 atoms): 5 s (108 k-points) and 30 s (2,601 k-points) on 4 vCPUs (AMD EPYC).", "r²SCAN single point with band energies (3 atoms, 540 k-points, bands at 727 k-points): 28 s on 4 vCPUs (AMD EPYC).", "Together these used 82 vCPU-minutes."]}}